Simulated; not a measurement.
{"formula": "V2Ni4Pt3", "space_group": "C2/m", "property": "optical response and colour of a metal", "method": {"name": "r²SCAN", "program": "dft", "known_error": "In our tests on 21 metals, its reflectance near 633 nm missed the measured one by 4 percentage points in the median, but by 19 to 28 in copper, TiN and AuAl₂, and in an earlier test by 38 in VN."}, "notes": ["The spectrum is that of independent particles, without local fields or spin–orbit coupling. The free electrons' damping isn't calculated, but taken as 0.1 eV. The transitions between bands are smeared by 0.1 eV, and their lifetimes, which would smooth peaks and dips, are left out.", "A reflectance is a flat surface's at normal incidence, and the colour is that of its mirror reflection in daylight. They and ε are means over polarisations. The film is free-standing and has that mean ε, and the sunlight is AM1.5G. The sphere is far smaller than the wavelength, and a value for a range is a mean over photon energy.", "The lowest plasmon is taken as the first energy at which ε₁ rises through zero with an ε₂ under 2, or under 5 if that zero is sharp."], "structure": {"cell": {"a": 8.274, "b": 3.656, "c": 7.919, "beta": 109.01}, "sites": [["V", "4i", 0.3305, 0, 0.7775], ["Ni", "4i", 0.0051, 0, 0.6821], ["Ni", "4i", 0.3318, 0, 0.1031], ["Pt", "2a", 0, 0, 0], ["Pt", "4i", 0.3311, 0, 0.4326]], "relaxed_in": "r²SCAN", "starting_structure": "a calculated one from the Alexandria database"}, "values": {"unscreened_plasma_energy_of_free_electrons_eV": 2.74, "least_unscreened_plasma_energy_over_polarisations_eV": 2.34, "polarisation_of_plasmon_and_onset": "in the direction in which the crystal conducts best", "lowest_plasmon_eV": null, "interband_onset_eV": null, "reflectance_percent": {"450 nm": 69, "550 nm": 71, "633 nm": 71, "650 nm": 70}, "permittivity_at_633_nm": {"ε1": -12, "ε2": 48}, "interband_ε2": {"0.5 eV": 92, "0.75 eV": 59, "1 eV": 55, "1.25 eV": 61, "1.5 eV": 67, "2 eV": 46, "3 eV": 19, "5 eV": 6.1}, "plasmonic_quality_−ε1/ε2_at_633_nm": 0.25, "colour_CIELAB": {"L*": 87, "a*": 0, "b*": 1, "C*": 1}, "sunlight_absorbed_by_an_opaque_piece_percent": 31, "daylight_through_a_10_nm_film_percent": 9, "width_of_hyperbolic_range_eV": 0.0, "absorption_of_a_small_sphere_in_water_um2_per_um3": {"400 to 700 nm": 8.1, "700 to 1350 nm": 2.2}, "mean_interband_ε2_from_800_to_2500_nm": 63}, "ground_state": {"method": "r²SCAN", "program": "dft", "energy_above_hull_meV_per_atom": 47, "magnetic_order": "none"}, "notes_on_the_results": {"notes": ["The free electrons' plasma energy is 2.74 eV (3.3 at 7° from c, 2.4 along b and 2.3 nearly perpendicular to the bc plane). The plasmon is given for light polarised in the direction in which the crystal conducts best. That polarisation's ε₁ first rises through zero at 0.60 eV, but with an ε₂ of 68 that is too damped to count as a plasmon. That polarisation has no plasmon up to 24 eV.", "For light polarised in the direction in which the crystal conducts best, the ε₂ of the transitions between bands is already over 1 at 0.3 eV, the lowest energy that is looked at, so no onset is given.", "At 633 nm, depending on the polarisation, the reflectance runs from 68 to 74%, a contrast of 5 points by the unrounded values.", "The absorption of a small sphere of it in water has no strong, clear peak between 0.5 and 5 eV, but rises to 88 μm² per μm³ by 5 eV. The sphere's plasmon needs ε₁ near −3.5 and a small ε₂.", "From 0.3 eV, the lowest energy that is looked at, to 0.70 eV, ε₁ is negative for one polarisation and positive for another, and that is the widest of several such stretches. But to count as hyperbolic it has to be larger in size than ε₂ in both, and no such range is 0.05 eV wide. Within that stretch it comes nearest at 0.30 eV, where ε is −48 + 178i at 5° from c and 48 + 185i nearly perpendicular to the bc plane."]}, "run_times": {"this_property": ["r²SCAN single point with independent-particle optics (9 atoms, 576 k-points, 288-point k-mesh for the optics, 160 bands, k·p interpolation between the k-points): 5.2 min on 4 vCPUs (AMD EPYC)."]}}